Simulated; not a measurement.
{"reaction": "[TiCl(OH)₃(H₂O)₂] + Cl⁻ + H⁺ ⇌ [TiOCl₂(H₂O)₃] + H₂O", "what": "Exchange of hydroxide, oxide or water for Cl⁻, and a proton, to give Ti(IV) with 2 × chloride, at a net charge of 0", "ligand": {"name": "chloride", "as_a_neutral_molecule": "HCl", "SMILES_without_its_movable_protons,_and_with_its_donors_numbered": "[Cl-:1]"}, "about": "An equilibrium in water at 25 °C and infinite dilution, of the sort that decides what wet etches, cleans and polishes dissolve and keep in solution. A complex here has one central atom, and is given in its lowest form found, with whatever number of bound waters that has. Ions and ligands are crossed to fill series, so many of these species would really precipitate, polymerise or react further, or form too slowly to be seen, and none of that is considered.", "series": ["Exchange of hydroxide, oxide or water for Cl⁻, and a proton, to give M(IV) with 2 × chloride, at a net charge of 0", "Exchange of hydroxide, oxide or water for L, with a charge of −1, and a proton, to give Ti(IV) with 2 × L, at a net charge of 0", "Exchange of hydroxide, oxide or water for Cl⁻, and a proton, to give Ti(IV) with n × chloride, at a net charge of 0", "Exchange of hydroxide, oxide or water for Cl⁻, and a proton, to give Ti(IV) with 2 × chloride, at a net charge of q"], "method": {"solvent": "There are two models of the water, both inside a continuum. The fuller one gives each solute 12 explicit outer waters, beyond any that are bound to its centre. The other has no outer waters. The continuum has no hydrogen bonds, and hydrates small or highly charged ions too weakly, so without outer waters a reaction that neutralises charge is often too favourable by many powers of ten.", "structures": "The learned potential OrbMol-v2, with a cheap continuum and corrections from DFT, searched the number of bound waters, the donors, the protons' places, the shape and the conformation. The lowest forms were then relaxed in B3LYP-D4 by PySCF, in C-PCM water with SMD's radii, with def2-SVP on H to F, def2-TZVP on heavier atoms (less the main groups' f functions), and diffuse functions on N, chalcogens and halogens. They were ranked by their free energy in ωB97M-V, the main method, less 8 kJ/mol for each bound water, which is our estimate of its gain from outer waters. The lowest was given outer waters, as were any close second and any likely form with one or two more bound waters, which may last only among outer ones. The lowest of those was then taken, by that method and the potential's vibrations, or by DFT's own where those were in doubt. It's used in every method. The model with no outer waters uses the form from which that cluster was begun, which needn't be its own lowest. Except under its clusters, a species is described below as it is with no outer waters.", "outer_waters": "The learned potential searched about 250 arrangements of the outer waters on that form, and B3LYP-D4 relaxed the whole of the likeliest cluster in which the solute keeps its protons and ligands. Its vibrations are from one-sided differences of DFT's forces, less the potential's estimate of their anharmonic error. A solute X has the chemical potential of X(H₂O)₁₂, less that of (H₂O)₁₂ at a twelfth of the liquid's concentration. One minimum so stands for the liquid's many arrangements. Bound waters may come off as it relaxes, which leaves more than 12 outer ones, and those further ones are subtracted at water's own chemical potential. The solute's conformation isn't searched again among the waters, so it may keep an inner hydrogen bond that they would really open. A free ligand, or an ion with only water's ligands, usually has the mean of two or three independent searches. Any CCSD(T) value with outer waters is ωB97M-V's, plus what CCSD(T) changes in the reaction without them, in which each proton is for this counted as H₃O⁺ less H₂O. There is none if a species has another form among the waters.", "free_energies": "All methods share the terms for nuclear motion: a rigid rotor with B3LYP-D4's unscaled harmonic vibrations, from differences of its forces, with Grimme's free-rotor entropy for modes under about 100 cm⁻¹. Small imaginary wavenumbers, which waters' nearly free turns often give, count as real. The terms include the spin's multiplicity and the symmetry number, which for a complex and its clusters is that of its donors on the nearest ideal polyhedron, halved if it's chiral and its ligand isn't. A linear complex has the whole molecule's, if that is larger. Other forms, conformers and orbital degeneracy aren't counted. Solutes are at 1 mol/L, and water is the pure liquid.", "stand_ins": "So it searched again, with a closed-shell element standing in for the centre, for the outer waters of [TiCl(OH)₃(H₂O)₂], and for the outer waters of [TiOCl₂(H₂O)₃]. DFT relaxed both results with the real element, and the second was taken if it was clearly lower or a new form.", "energies": "Final energies are single points by PySCF, in the def2-TZVPD basis with density fitting, in SMD's continuum of water at 25 °C, with SMD18's radii for Br and I and at least 2 Å for each metal. Elements past Kr have def2's scalar-relativistic core potentials, and there is no other relativity, no spin–orbit coupling and no counterpoise correction. The second continuum is C-PCM, with 1.2 times the van der Waals radii (1.32 Å for H, and at least 2.4 Å for metals) and no surface tensions. The values in a vacuum are on the same structures. There most ions with two or more negative charges don't bind their last electrons, which only the basis holds in. CCSD(T) is a composite estimate of its basis limit in a vacuum, with ωB97M-V's solvation energy added: Hartree–Fock in quadruple zeta, MP2's correlation extrapolated from triple and quadruple zeta (both by PySCF), and Psi4's DLPNO-CCSD(T) less its local MP2 in triple zeta, with its normal cut-offs, but for a tight one on pairs and looser ones on triples. The bases are jun-cc-pV(n+d)Z for H, B to F and Al to Cl, cc-pwCVnZ for the d block, and aug-cc-pwCVnZ less its highest diffuse shell for the heavier p block, with core potentials from Cu on. The d block's outer cores and the heavier p block's d shells are correlated, and other cores are frozen. On 14 small reactions of ours, the local approximation was 0.014 eV (0.6% of their mean size) from canonical CCSD(T) on average, and at most 0.04 eV (3%), and bound every complex a little too weakly. ωB97M-V was repeated in def2-QZVPPD, as a check of the basis. Psi4 repeated ωB97M-V as a second code, with PCMSolver's IEF-PCM on the same spheres, in the median of five tilings. It began from PySCF's orbitals in a small basis, and took from PySCF SMD's surface tensions and any core potentials' integrals. The local approximation can err more for a metal's oxo ions than for other species. On seven such reactions it was within 0.04 eV of canonical CCSD(T) for four, and off by 1.0, 2.2 and 2.3 powers of ten for the rest, the last being for HMnO₄'s pKa with no outer waters, which it puts at −2.0 against the canonical −4.3 (about 50% off).", "water": "With outer waters, a water molecule's chemical potential is the step from (H₂O)₁₂ to (H₂O)₁₃, by the means of about 16 searches of each. Without them, it's that of one molecule in the continuum, at 55.34 mol/L.", "protons": "With outer waters, the proton's chemical potential is calculated, as the step from (H₂O)₁₂ to H⁺(H₂O)₁₂. Without them it isn't calculated: its hydration free energy is −1112.5 kJ/mol, which Tissandier and colleagues derived from measurements (as given by Kelly, Cramer and Truhlar, J. Phys. Chem. B 111, 408).", "properties": "Charges, spins and Wiberg's bond orders are of ωB97M-V's orbitals in SMD, in intrinsic atomic orbitals that are built on the free atoms' Hartree–Fock orbitals. The frontier levels are that calculation's too, where the lowest empty one is often a diffuse state, and the dipole is about the centre of mass.", "tests": "Of 464 species that were searched again with twice the starts, 13 came out over 14 kJ/mol lower with outer waters, which is 2.5 powers of ten in a constant, and 13 as much higher. The largest fall was 25 kJ/mol. Of 925 searches of outer waters on ions that had several, 1 ended over 25 kJ/mol above their middle one, or the lower of two. Such a stray is left out, but wouldn't be noticed in a complex with a ligand, which nearly always has only one. In 189 reactions with no outer waters, ωB97M-V/def2-QZVPPD was 2.9 kJ/mol from the main method on average (4.2% of their free energies' mean size). In 189 reactions with no outer waters, ωB97M-V by Psi4 was 0.9 kJ/mol from the main method on average (1.3% of their free energies' mean size).", "runs": "The runs below include those on rival forms, whose warnings needn't apply to the forms that are used."}, "doubts": ["Some of these results are doubtful; see the notes after them."], "results": [{"model": "with 12 outer waters", "equation": "[TiCl(OH)₃(H₂O)₂] + Cl⁻ + H⁺ ⇌ [TiOCl₂(H₂O)₃] + H₂O", "known_error": "We found too few measured constants of this sort to check it. As a rough guide, this is the check of our binding constants. Against 553 binding constants that were measured, or follow from measured constants, ωB97M-V's values with 12 outer waters were 2.5 powers of ten off on average (50% of their mean size), with a mean error of +1.8.", "scatter": "Independent searches of one solute's outer waters scatter by about 6 kJ/mol, which here is a standard deviation of about 1.5 in the value.", "log₁₀ K of exchange": {"ωB97M-V": 2.5, "PBE0-D3(BJ)": 1.0, "r²SCAN-D4": -0.4}}, {"model": "with no outer waters", "equation": "[TiCl(OH)₃(H₂O)₂] + Cl⁻ + H⁺ ⇌ [TiOCl₂(H₂O)₃] + H₂O", "known_error": "We found too few measured constants of this sort to check it. As a rough guide, this is the check of our binding constants. Against 553 binding constants that were measured, or follow from measured constants, ωB97M-V's values with no outer waters were 9.3 powers of ten off on average (185% of their mean size), with a mean error of +9.3.", "log₁₀ K of exchange": {"ωB97M-V": 4.6, "PBE0-D3(BJ)": 7.3, "r²SCAN-D4": 5.2, "LC-ωPBE-D3(BJ)": 8.8}, "in_another_continuum": {"ωB97M-V in C-PCM": -0.6}, "repeats": {"ωB97M-V": 4.59, "ωB97M-V/def2-QZVPPD": 5.29, "ωB97M-V by Psi4": 4.88}}], "free_energy's_parts_kJ_per_mol": {"ωB97M-V energy in a vacuum": -1384.5, "ωB97M-V SMD solvation": 192.7, "the protons' cited hydration": 1112.5, "B3LYP-D4 nuclear motion, with spin and symmetry": 53.2, "total with no outer waters": -26.2, "ωB97M-V change to the model with outer waters": 11.7, "total with 12 outer waters": -14.5}, "species": [{"species": "[TiCl(OH)₃(H₂O)₂]", "spin": "singlet", "coordination_number": 6, "shape": "distorted octahedral", "opposite_each_other": ["Cl and OH", "H₂O and OH", "H₂O and OH"], "bonds_to_the_centre": [{"donor": "Cl", "B3LYP-D4_lengths_Å": [2.447], "ωB97M-V_bond_orders": [0.56]}, {"donor": "OH", "B3LYP-D4_lengths_Å": [1.827, 1.829, 1.84], "ωB97M-V_bond_orders": [1.01, 1.0, 0.95]}, {"donor": "H₂O", "B3LYP-D4_lengths_Å": [2.251, 2.283], "ωB97M-V_bond_orders": [0.25, 0.23]}], "ωB97M-V_charges_e": {"Ti": 1.41, "Cl": -0.61, "OH, on average": -0.36, "H₂O, on average": 0.14}, "most_positive_proton": {"on": "O", "ωB97M-V_charge_e": 0.433, "B3LYP-D4_bond_length_Å": 0.972}, "ωB97M-V_levels_eV": {"highest filled": -10.244, "lowest empty": 0.368}, "ωB97M-V_dipole_D": 12.75, "ωB97M-V_SMD_solvation_energy_kJ_per_mol": -152.0, "CCSD_T1_diagnostic": 0.0229, "B3LYP-D4_zero_point_energy_kJ_per_mol": 230.9, "symmetry_number": 1, "searched": {"relaxations by the learned potential": 264, "constitutions ranked by DFT": 16, "forms that DFT began to relax": 8}, "other_forms": [{"form": "[TiCl(OH)₃(H₂O)]", "spin": "singlet", "shape": "trigonal bipyramidal", "donors": {"Cl": 1, "OH": 3, "H₂O": 1}, "free_energy_above_it_with_no_outer_waters_kJ_per_mol": {"ωB97M-V": 4.9, "PBE0-D3(BJ)": -0.1, "r²SCAN-D4": 4.9, "LC-ωPBE-D3(BJ)": 0.9}}, {"form": "[TiCl(OH)₃]", "spin": "singlet", "shape": "tetrahedral", "donors": {"Cl": 1, "OH": 3}, "free_energy_above_it_with_no_outer_waters_kJ_per_mol": {"ωB97M-V": 0.6, "PBE0-D3(BJ)": -8.8, "r²SCAN-D4": 2.7, "LC-ωPBE-D3(BJ)": -8.2}}], "its_clusters_with_outer_waters": [{"hydrogen_bonds_given_to_the_outer_waters": 6, "hydrogen_bonds_taken_from_them": 4, "ωB97M-V_charge_on_them_e": 0.25, "B3LYP-D4_bonds_to_the_centre_Å": {"Cl": [2.626], "OH": [1.792, 1.794, 1.861], "H₂O": [2.138, 2.482]}, "ωB97M-V_chemical_potential_less_that_with_no_outer_waters_kJ_per_mol": 4.2}]}, {"species": "Cl⁻", "spin": "singlet", "ωB97M-V_most_negative_donor's_charge_e": -1.0, "ωB97M-V_levels_eV": {"highest filled": -8.9, "lowest empty": 2.17}, "ωB97M-V_dipole_D": 0.0, "ωB97M-V_SMD_solvation_energy_kJ_per_mol": -269.7, "CCSD_T1_diagnostic": 0.0066, "B3LYP-D4_zero_point_energy_kJ_per_mol": 0.0, "symmetry_number": 1, "its_clusters_with_outer_waters": [{"hydrogen_bonds_given_to_the_outer_waters": 0, "hydrogen_bonds_taken_from_them": 4, "ωB97M-V_charge_on_them_e": -0.25, "ωB97M-V_chemical_potential_less_that_with_no_outer_waters_kJ_per_mol": -32.2}, {"hydrogen_bonds_given_to_the_outer_waters": 0, "hydrogen_bonds_taken_from_them": 4, "ωB97M-V_charge_on_them_e": -0.27, "ωB97M-V_chemical_potential_less_that_with_no_outer_waters_kJ_per_mol": -30.5}, {"hydrogen_bonds_given_to_the_outer_waters": 0, "hydrogen_bonds_taken_from_them": 4, "ωB97M-V_charge_on_them_e": -0.26, "ωB97M-V_chemical_potential_less_that_with_no_outer_waters_kJ_per_mol": -31.9}]}, {"species": "[TiOCl₂(H₂O)₃]", "spin": "singlet", "coordination_number": 6, "shape": "distorted octahedral", "opposite_each_other": ["Cl and H₂O", "Cl and H₂O", "H₂O and O"], "bonds_to_the_centre": [{"donor": "Cl", "B3LYP-D4_lengths_Å": [2.342, 2.349], "ωB97M-V_bond_orders": [0.72, 0.7]}, {"donor": "O", "B3LYP-D4_lengths_Å": [1.631], "ωB97M-V_bond_orders": [2.0]}, {"donor": "H₂O", "B3LYP-D4_lengths_Å": [2.137, 2.198, 2.506], "ωB97M-V_bond_orders": [0.33, 0.28, 0.13]}], "ωB97M-V_charges_e": {"Ti": 1.22, "Cl, on average": -0.53, "H₂O, on average": 0.15, "O": -0.61}, "most_positive_proton": {"on": "O", "ωB97M-V_charge_e": 0.446, "B3LYP-D4_bond_length_Å": 0.971}, "ωB97M-V_levels_eV": {"highest filled": -10.181, "lowest empty": 0.078}, "ωB97M-V_dipole_D": 17.08, "ωB97M-V_SMD_solvation_energy_kJ_per_mol": -198.2, "CCSD_T1_diagnostic": 0.0231, "B3LYP-D4_zero_point_energy_kJ_per_mol": 208.1, "symmetry_number": 1, "searched": {"relaxations by the learned potential": 264, "constitutions ranked by DFT": 22, "forms that DFT began to relax": 7}, "other_forms": [{"form": "[TiCl₂(OH)₂(H₂O)₂]", "spin": "singlet", "shape": "octahedral", "donors": {"Cl": 2, "H₂O": 2, "OH": 2}, "free_energy_above_it_with_no_outer_waters_kJ_per_mol": {"ωB97M-V": -2.1, "PBE0-D3(BJ)": -6.7, "r²SCAN-D4": -11.1, "LC-ωPBE-D3(BJ)": 2.2}}, {"form": "[TiOCl₂(H₂O)₂]", "spin": "singlet", "shape": "square pyramidal", "donors": {"Cl": 2, "H₂O": 2, "O": 1}, "free_energy_above_it_with_no_outer_waters_kJ_per_mol": {"ωB97M-V": 5.2, "PBE0-D3(BJ)": 0.3, "r²SCAN-D4": 4.8, "LC-ωPBE-D3(BJ)": 1.3}}], "B3LYP-D4_harmonic_wavenumbers_cm⁻¹": "154i 97 103 118 136 146 153 175 196 212 216 231 241 269 322 335 358 385 401 435 484 610 637 981 1545 1576 1584 3729 3738 3763 3813 3813 3840", "B3LYP-D4_atoms_Å": "Ti 0.000 0.000 0.000; Cl -1.275 -0.060 -1.972; Cl -1.686 0.776 1.428; O 1.703 0.057 -1.388; O 0.358 2.451 -0.380; O 1.518 0.653 1.355; O 0.130 -1.571 0.419; H -0.445 2.984 -0.261; H 1.875 1.544 1.198; H 1.558 0.494 -2.244; H 0.669 2.662 -1.275; H 2.540 0.412 -1.043; H 2.270 0.068 1.548", "forms_compared_with_outer_waters": {"about": "Each is from its own search, and as DFT left it. Their free energies are by ωB97M-V and the learned potential's vibrations, and are unsure by about 10 kJ/mol. ", "forms": [{"form": "[TiOCl₂(H₂O)₃]", "spin": "singlet", "shape": "octahedral", "donors": {"Cl": 2, "H₂O": 3, "O": 1}, "free_energy_kJ_per_mol": 0}, {"form": "[TiCl₂(OH)₂(H₂O)₂]", "spin": "singlet", "shape": "octahedral", "donors": {"Cl": 2, "H₂O": 2, "OH": 2}, "free_energy_kJ_per_mol": 11}]}, "its_clusters_with_outer_waters": [{"hydrogen_bonds_given_to_the_outer_waters": 6, "hydrogen_bonds_taken_from_them": 5, "ωB97M-V_charge_on_them_e": 0.23, "B3LYP-D4_bonds_to_the_centre_Å": {"Cl": [2.398, 2.432], "O": [1.637], "H₂O": [2.072, 2.084, 2.543]}, "ωB97M-V_chemical_potential_less_that_with_no_outer_waters_kJ_per_mol": -17.6}], "the_first_cluster's_B3LYP-D4_atoms_Å": "Ti 0.000 0.000 0.000; Cl -1.182 -0.806 -1.925; Cl -2.020 -0.015 1.354; O 1.590 0.574 -1.197; O -0.829 2.227 -0.907; O 0.804 1.305 1.412; O 0.722 -1.365 0.543; H -0.319 2.942 -0.471; H 0.705 2.289 1.310; H 1.678 1.526 -1.464; H -0.634 2.295 -1.873; H 2.500 0.306 -0.851; H 1.713 1.108 1.768; O -3.776 1.160 -2.431; H -3.028 0.552 -2.265; H -3.811 1.711 -1.620; O -2.773 2.831 -4.373; H -3.195 2.260 -3.681; H -3.111 3.724 -4.204; O 0.322 3.896 0.931; H -0.539 4.242 1.286; H 0.970 4.612 1.000; O 3.172 0.509 2.350; H 2.794 -0.323 2.747; H 3.615 0.984 3.070; O -2.181 4.549 1.742; H -2.692 3.969 1.129; H -2.476 5.451 1.543; O 2.000 3.147 -2.030; H 1.689 3.764 -1.349; H 1.285 3.125 -2.703; O -0.211 2.447 -3.580; H -1.113 2.654 -3.941; H -0.013 1.550 -3.892; O -3.322 2.690 -0.027; H -3.416 1.943 0.588; H -2.411 2.551 -0.400; O 1.813 -1.698 3.083; H 1.471 -1.747 2.163; H 1.050 -1.315 3.575; O 3.993 0.090 -0.275; H 3.854 0.269 0.682; H 4.373 0.918 -0.654; O -0.480 -0.539 4.190; H -0.961 -0.338 3.362; H -0.287 0.330 4.574; O 4.695 2.387 -1.651; H 5.139 3.117 -1.194; H 3.794 2.721 -1.849"}], "notes_on_the_results": {"doubts": ["[TiOCl₂(H₂O)₃]: It has an imaginary wavenumber of 154i cm⁻¹, which was counted as real, so it may not be a minimum."]}, "run_times": ["a search by a learned potential (OrbMol-v2, with a cheap continuum), with single points by B3LYP-D4 in C-PCM water in PySCF, 3 runs (3 to 17 atoms): 18 to 237 s each on 8 vCPUs (AMD EPYC).", "relaxation of the likeliest forms by B3LYP-D4 in C-PCM water, in PySCF, 5 runs (13 to 14 atoms): 59 to 293 s each on 8 vCPUs (AMD EPYC, Intel Xeon).", "a search by a learned potential (OrbMol-v2, with a cheap continuum), with single points and forces by B3LYP-D4 in C-PCM water in PySCF, 2 runs (16 to 17 atoms): 170 to 296 s each on 8 vCPUs (AMD EPYC).", "relaxation of the likeliest forms by B3LYP-D4 in C-PCM water, in PySCF (3 atoms): 17 s on 4 vCPUs (AMD EPYC).", "vibrations by B3LYP-D4 in C-PCM water, in PySCF, 4 runs (3 to 11 atoms): 5 to 236 s each on 4 vCPUs (AMD EPYC).", "def2-TZVPD single points in PySCF, in four functionals in SMD water, and in ωB97M-V also in C-PCM and a vacuum, 14 runs (1 to 14 atoms): 9 to 427 s each on 4 vCPUs (AMD EPYC, Intel Xeon).", "vibrations by B3LYP-D4 in C-PCM water, in PySCF, 4 runs (13 to 14 atoms): 173 to 258 s each on 16 vCPUs (AMD EPYC).", "a search for forms with more bound waters by a learned potential (OrbMol-v2, with a cheap continuum), with single points by B3LYP-D4 in C-PCM water in PySCF, 2 runs (16 to 17 atoms): 42 to 47 s each on 8 vCPUs (AMD EPYC, Intel Xeon).", "a search of outer waters by a learned potential (OrbMol-v2, with a cheap continuum), 6 runs (37 to 50 atoms): 419 to 865 s each on 32 vCPUs (AMD EPYC, Intel Xeon).", "relaxation with outer waters by B3LYP-D4 in C-PCM water, in PySCF, 9 runs (37 to 50 atoms): 310 to 1,312 s each on 16 vCPUs (AMD EPYC, Intel Xeon).", "a search of outer waters by a learned potential (OrbMol-v2, with a cheap continuum), with a closed-shell stand-in for the centre, 3 runs (49 to 50 atoms): 1,210 to 1,886 s each on 32 vCPUs (AMD EPYC).", "vibrations with outer waters by B3LYP-D4 in C-PCM water, in PySCF, 7 runs (37 to 50 atoms): 642 to 1,944 s each on 32 vCPUs (AMD EPYC, Intel Xeon).", "def2-TZVPD single points in PySCF, in three functionals in SMD water, 3 runs (49 to 50 atoms): 1,052 to 1,237 s each on 16 vCPUs (AMD EPYC).", "single point by B3LYP-D4 in C-PCM water, in PySCF (1 atoms): 11 s on 4 vCPUs (AMD EPYC).", "def2-TZVPD single points in PySCF, in three functionals in SMD water, 3 runs (37 atoms): 535 to 639 s each on 8 vCPUs (AMD EPYC, Intel Xeon).", "ωB97M-V/def2-QZVPPD single point in SMD water, in PySCF, 4 runs (1 to 14 atoms): 5 to 244 s each on 4 vCPUs (AMD EPYC)."]}